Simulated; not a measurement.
{"formula": "LaTiOsO6", "space_group": "P312", "property": "band gap", "method": {"name": "HSE06, without phonons or spin–orbit coupling", "program": "dft", "known_error": "In our one test on a magnet of a 4d or 5d metal HSE06's gap was about 2 eV wider than the measured one, and in 44 magnetic insulators of 3d metals it missed by 0.7 eV on average."}, "notes": ["Whether the gap is direct is judged in the zone of the magnetic cell, which is twice as large as the crystal's primitive cell and folds its bands.", "Excitations within a partly filled d shell can absorb light far below this gap.", "Spin–orbit coupling, which is left out, may change this gap.", "The remaining notes are on the crystal's structure and ground state.", "The magnetic orders were compared without spin–orbit coupling, which is strong on Os, and can change which is lowest.", "r²SCAN can choose the wrong magnetic order, or give one to a crystal that really has none."], "caution": "The crystal's structure or ground state is in some doubt; see the notes after the results.", "values": {"band_gap_eV": 2.77, "gap_type": "indirect", "least_direct_gap_eV": 2.85, "band_gap_with_spin_orbit_eV": null}, "structure": {"cell": {"a": 5.171, "c": 5.201}, "sites": [["La", "1a", 0, 0, 0], ["Ti", "1d", "1/3", "2/3", 0.5], ["Os", "1f", "2/3", "1/3", 0.5], ["O", "6l", 0.3708, 0.0005, 0.2918]], "relaxed_in": "r²SCAN", "starting_structure": "a calculated one, made by putting other elements into a structure from the Materials Project or the Crystallography Open Database and relaxing it with the learned potential PET-OMat"}, "ground_state": {"method": "r²SCAN", "program": "dft", "energy_above_hull_meV_per_atom": 14, "band_gap_eV": 1.51, "band_gap_with_spin_orbit_eV": 1.25, "magnetic_order": "antiferromagnetic"}, "notes_on_the_results": {"notes": ["HSE06 with spin–orbit coupling isn't set up here for magnets. The change that the coupling makes in r²SCAN would leave a gap of 2.51 eV, but what it does to this partly filled shell there needn't hold in HSE06.", "The remaining notes are on the crystal's structure and ground state.", "The crystal lies 14 meV per atom above another structure of this formula, one from our own calculations in space group P-1."]}, "run_times": {"this_property": ["HSE06 single point with band energies (18 atoms, 32 k-points, bands at 2 k-points, spin-polarised): 78 s on 16 vCPUs (Intel Xeon)."]}}